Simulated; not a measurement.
{"formula": "Si2ON2", "space_group": "Cmc2_1", "property": "point defect", "of": {"defect": "Sc on Si's site"}, "method": {"name": "HSE06 supercell at one k-point, with the atoms relaxed from where r²SCAN left them after a search in PBEsol, and corrected for its size, with r²SCAN's changes of energy in a larger supercell of 160 atoms", "program": "VASP 6.6.1, with our DFT code for the band gap and the permittivities, and pydefect 0.10.1 for the correction", "known_error": "Only two deep acceptors' levels were checked, which were 0.06 and 0.13 eV deeper than measured; it binds localised holes less deeply than our study in r²SCAN, by up to 2 eV in the widest gaps; those tests had no larger supercell and no relaxation in the hybrid. This method failed a later check on 3d metals on a host atom's site, though it would have passed without the cases in Ge. It missed 10 of 29 measured levels, and we allowed at most a fifth. With each missed one put at a band edge, it was off by 22% of the gap on average, and a guess of mid-gap by 22%. That leaves out 16 more, which it hadn't settled or hadn't been run for. Of the 14 in hosts other than Ge it missed 1, and was off by 9%, against that guess's 22%."}, "notes": ["Charges from +1 to −2 were calculated, in a supercell of 80 atoms whose images lie 10.5 Å apart. There, at one mean-value k-point, away from Γ, VASP relaxed 21 defect structures with PBEsol, and then, with r²SCAN, the best at each charge that the defect held. A relaxation stops, often at its first step in the second functional, once it is predicted to gain under 4 meV more in the first or 8 meV in the second, and that gain is counted. One that runs out of steps may have up to 50 meV left. The size correction (after Kumagai and Oba) uses a static permittivity of 5.3 to 6.4 by axis.", "Where Sc has a partly filled d or f shell, its levels are less sure, since its starting structures and spins come from semilocal functionals, and a hybrid too can misplace such a shell.", "Only the nearest neighbours are listed, so longer bonds may be left out.", "The remaining notes are on the crystal's structure and ground state.", "The gap in r²SCAN is typically 20 to 30% too narrow, by our tests."], "caution": "Some of these results are doubtful; see the notes after them.", "values": {"host_band_gap_eV": 6.59, "stable_charges": [0, -1], "further_charges_may_be_stable": true, "transition_levels": [{"charges": "0/-1", "above_valence_band_eV": 0.82, "below_conduction_band_eV": 5.77}], "capture_of_a_carrier": {"charge_before": 0, "captures": "electron", "zero_phonon_line_eV": 5.77, "relaxation_energy_eV": 1.19, "mean_phonon_energy_meV": 86, "huang_rhys_factor": 13.9, "classical_barrier_to_nonradiative_capture_eV": 4.43, "emission_peak_if_radiative_eV": 4.59, "emission_width_at_300_K_eV": 0.78}}, "structure": {"cell": {"a": 8.885, "b": 5.501, "c": 4.856}, "sites": [["Si", "8b", 0.1768, 0.1506, 0], ["O", "4a", 0, 0.2108, 0.0513], ["N", "8b", 0.2183, 0.1241, 0.6552]], "relaxed_in": "r²SCAN", "starting_structure": "a measured one from the Crystallography Open Database"}, "ground_state": {"method": "r²SCAN", "program": "our DFT code", "energy_above_hull_meV_per_atom": 0, "magnetic_order": "none"}, "notes_on_the_results": {"notes": ["VASP then relaxed the perfect cell and five of the defect's structures in HSE06, on the same lattice. The perfect cell's atoms moved by up to 0.03 Å, which gained 0.02 eV, and the defect's structures were given the same moves beforehand. The valence-band top is the perfect cell's highest level, moved by r²SCAN's step from its k-point to the true top. The gap of 6.59 eV is HSE06's by our DFT code on r²SCAN's structure, less the 0.02 eV by which relaxing narrowed it at the cell's k-point.", "With r²SCAN, VASP also relaxed the states that are stable or nearly so in a larger supercell, of 160 atoms whose images lie 13.2 Å apart, and corrected them likewise. That changed their energies by −0.06 eV at 0, −0.11 eV at −1 and −0.12 eV at −2. HSE06 wasn't run in that cell, and its energies at those charges are given the same changes.", "As the Fermi level rises through the gap, the defect's charge goes from 0 to −1. (0/−1) lies 0.82 eV above the valence-band top and 5.77 eV below the conduction-band bottom. No positive state was found to be stable in the gap (but no starting structure put a second hole into the first one's distortion).", "Counting from the valence-band top, the study from r²SCAN's energies, in HSE06's gap of 6.61 eV on r²SCAN's structure, has (0/−1) at 1.39 eV. That study's energy at a charge of 0 isn't plain r²SCAN's, whose self-interaction tends to spread a carrier. The trapped hole's energy is taken from its orbital, as calculated in the same structure without that carrier.", "At a charge of −1, it has 1 O at 1.89 Å and 3 N at 1.99 to 2.02 Å, where Si had 1 O at 1.62 Å and 3 N at 1.72 Å. At a charge of 0, with one unpaired electron and 74% of the atoms' spin on one N, it has 1 O at 1.88 Å and 3 N at 1.98 to 2.19 Å, where Si had 1 O at 1.62 Å and 3 N at 1.72 Å, and lies 0.4 Å off the site.", "The defect's own relaxation in HSE06 gained 0.01 eV at 0, 0.01 eV at −1 and 0.01 eV at −2. With self-interaction taken out, the study in r²SCAN traps a hole 1.39 eV from the valence-band top, at a charge of 0. Methods can differ by half an eV or more on such a carrier, even on one structure.", "At a charge of 0 the defect can capture an electron from the conduction-band bottom, which frees 5.77 eV. The atoms then move, by 2.0 amu^½ Å in mass-weighted distance, and give 1.19 eV to phonons, so the emission peaks at 4.59 eV. Of that relaxation, 0.30 eV is the correction for the cell's size, mostly for the ions' polarisation beyond it. The motion and its forces are only those within the cell. By the forces that set off that motion, the phonons' mean energy is 86 meV, and so the Huang–Rhys factor is 14. That makes the band 0.75 eV wide at half its height in the cold, and 0.78 eV at 300 K. The two states' parabolas cross 4.4 eV up, which is the classical barrier to capture without light. Any error in HSE06's gap passes into these energies. Stiff modes rule the phonons' mean energy, so the Huang–Rhys factor is a lower bound. In our one test, HSE06 put the emission of C in GaN 0.6 eV too low.", "These further numbers aren't settled. A state at a charge of +1 isn't counted, since a carrier is held only weakly or loosely, and a distortion that wasn't calculated might trap it. If it is counted, then by HSE06's own states, at +1, 0, −1 and −2, the uncounted state at a charge of +1 misses being stable by 0.57 eV. The energy of so spread a hole depends on the cell. At its one k-point, the perfect crystal's highest filled level lies 0.10 eV below the valence-band top, and the hole gains up to 0.14 eV by exchange with itself.", "HSE06 often makes so wide a gap too narrow, by a few tenths of an eV or, in the widest, by over 2 eV, so levels may lie further from one edge or both than is given, and one just inside the true gap may be missed.", "The functionals r²SCAN, HSE06 and DD-RSH-CAM agree that this defect can turn negative (an acceptor level), and that it is stable at a charge of 0 and −1. A level counts here however deep it is, and needn't dope the crystal. Further charges may be stable in each. The one level that can be compared is (0/−1): r²SCAN, HSE06 and DD-RSH-CAM put it 21%, 12% and 25% of the way up their gaps, and differ by 13% of the gap. These results aren't independent: each hybrid starts from r²SCAN's structures and spins and tries no other charge, and r²SCAN takes HSE06's band edges.", "Across a series of dopants on Si's site in this crystal, r²SCAN, HSE06 and DD-RSH-CAM mostly agree on the trend of the levels that all three give as values. Among 9 dopants, 36 pairs of those levels have the same charges and lie at least 5% of the gap apart in some functional, and all three put 34 of these pairs in the same order. That leaves out any level that one of them doesn't settle, on which they may agree less. On whether a dopant can turn positive, negative, both or neither anywhere in the gap, they agree for 6 of the 7 whose stable charges all three give."]}, "run_times": {"this_property": ["Our DFT code, r²SCAN single point (10 atoms, 72 k-points): 4 s on 4 vCPUs (AMD EPYC).", "Our DFT code, HSE06 single point with band energies (10 atoms, 60 k-points, bands at 2 k-points): 28 s on 16 vCPUs (AMD EPYC).", "Our DFT code, r²SCAN single point with band energies (10 atoms, 180 k-points, bands at 4 k-points): 5 s on 4 vCPUs (AMD EPYC).", "Our DFT code, r²SCAN DFPT Γ-point phonons, permittivity and Born charges with their ground state (10 atoms, 72 k-points, further k-points of its own for the field's response): 14 s on 16 vCPUs (AMD EPYC).", "pydefect, finite-size charge corrections, 38 runs: 2 to 4 s each on 4 vCPUs (AMD EPYC), summing to 82 s.", "Its runs, timed or not, include those on the perfect crystal, and the semilocal search for the defect's structures."]}}